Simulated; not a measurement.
{"property": "XPS core-level shifts at a defect", "host": "zinc-blende ZnSe", "formula": "ZnSe", "space_group": "F-43m", "defect": "Cl on a site of Se next to In on a site of Zn", "symbol": "Cl_Se–In_Zn(0)", "charge": 0, "series": ["Core-level shifts of Cl in zinc-blende ZnSe", "Core-level shifts of In in zinc-blende ZnSe", "Core-level shifts of the host's atoms around a guest on a site of Se next to In on a site of Zn in zinc-blende ZnSe"], "method": "Every value is calculated by DFT, and not measured, in the plane-wave PAW program VASP 6.6.1. The cell has 216 sites, on a lattice from r²SCAN in our DFT code, with one mean-value k-point, a cutoff of 320 eV, a finer grid for the density than usual and the PAW files Cl_GW, In_d, Se_GW and Zn. The start is the lowest state of this charge in an earlier search of many sites, shapes and spins, in r²SCAN and HSE06. Its relaxation is in the meta-GGA r²SCAN, as a closed shell. That state's bonds, charges and core levels are used to choose at most three atoms, within 5.5 Å of the defect. On that structure, r²SCAN, the screened hybrid HSE06 and the GGA PBEsol give each one's binding energy as the difference of two total energies (ΔSCF), without and with a whole core hole. Its electron leaves the cell, the valence electrons relax, and the atoms and the other core electrons are held. The hole has no spin, and there is no spin–orbit coupling. Such an energy holds a constant of the PAW file, so only its shift is given, from a reference in the same supercell. Our own code aligns each cell with the perfect one by its far atoms' core levels, and takes out the potential of a charged defect's images, as Kumagai and Oba's point charges (Phys. Rev. B 89, 195205) in the crystal's calculated static permittivity. Bader charges are from critic2, with the smooth valence density summed in the whole density's basins, so they can differ from all-electron ones. The warm-ups start from neutral atoms' density, which in a charged cell draws a harmless warning from VASP's mixer (BRMIX).", "definitions": "A positive shift is to a higher binding energy. It's that between two peaks of one sample, with one Fermi level, in the limit of few defects. A defect that moves the Fermi level also moves all the peaks together, which isn't counted. A charged defect's own potential is counted, with no screening by free carriers or by a nearby defect of the other sign. The initial-state part is from the Kohn–Sham core level in the ground state, and the screening part is the rest, which is negative where the electrons screen the hole better than at the reference. The final state is the one that an SCF with a closed shell reached, and there are no satellites, widths or intensities. Few atoms lie beside a dilute defect, so a shift doesn't show that its peak could be seen. A small v is a vacancy.", "lab_check": "This method missed its lab check, whose mark was a mean miss of 25%. On 36 shifts of a host's atom with one or two known bonds changed, r²SCAN's mean miss was 0.63 eV, or 56% of the measured shifts' mean size (59% in HSE06 and 52% in PBEsol). Of the 34 that were measured at 0.3 eV or more, it gave 33 the right sign and 1 almost no shift, but it gave the smaller shift of Si–H in silicon the wrong sign. All are lines of O, C, Si, Ge or As, so no metal's line was checked, and none was measured at a lone defect in a bulk crystal. They are of the same bond at a surface, at an interface or in a film, where its strain, screening and charge differ. Our shift was too large in 13 of the 14 where our defect was charged (mostly O–H), and too small in 15 of the 22 where it was neutral. On 6 shifts between two forms of a guest, mostly in heavily doped or implanted samples, r²SCAN's mean miss was 2.55 eV (89%), with every sign right. Most of that miss is from two shifts in SiO₂ between forms of opposite charge, which it made about 2.5 times too large.", "known_error": "In our tests in r²SCAN, a cell about twice as large moved 35 shifts at 16 charged defects by a mean 0.02 eV (1.5% of their mean size) and at most 0.08, and 12 shifts at 6 neutral ones by a mean 0.04 eV (6%) and at most 0.15, at a deep defect in silicon. A cutoff of 600 eV with harder PAW files for the light elements moved 20 shifts by a mean 0.01 eV (0.7%). Like atoms' core levels in the perfect cells differ by up to 0.04 eV, and mostly by under 0.01, so a shift of under 0.1 eV means little. Searching 61 defects again, with three times the random moves, found a lower state at 7 of their 183 stable charges (4%).", "lines": [{"line": "Cl 2p", "atom": "Cl1", "which": "the defect's own Cl", "neighbours_in_r²SCAN": "3 Zn at 2.37 to 3.02 Å and 1 In at 2.94 Å", "Bader_charge_in_r²SCAN_e": -0.7, "against": "the line of Cl_Se(+1) in the same crystal", "shift_eV": {"r²SCAN": -1.17, "HSE06": -1.2, "PBEsol": -1.06}, "agreement_between_methods": "The three methods agree on the sign. They span 0.14 eV, or 12% of their mean size.", "parts_in_r²SCAN_eV": {"initial_state": -1.23, "screening": 0.06}, "alignment_and_images_included_in_r²SCAN_eV": -0.2, "reference_sites_in_r²SCAN": [{"neighbours": "4 Zn at 2.62 to 2.63 Å", "Bader_charge_e": -0.67}]}, {"line": "In 3d", "atom": "In2", "which": "the defect's own In", "neighbours_in_r²SCAN": "3 Se at 2.72 to 3.08 Å, 1 Zn at 2.74 Å and 1 Cl at 2.94 Å", "Bader_charge_in_r²SCAN_e": 0.72, "against": "the line of In_Zn(+1) in the same crystal", "shift_eV": {"r²SCAN": -1.25, "HSE06": -1.26, "PBEsol": -1.17}, "agreement_between_methods": "The three methods agree on the sign. They span 0.09 eV, or 7% of their mean size.", "parts_in_r²SCAN_eV": {"initial_state": -1.27, "screening": 0.02}, "alignment_and_images_included_in_r²SCAN_eV": -0.25, "reference_sites_in_r²SCAN": [{"neighbours": "4 Se at 2.59 Å", "Bader_charge_e": 1.12}]}, {"line": "Se 3d", "atom": "Se6", "which": "the Se whose bonds the defect changes most, or one of several such, which is on or near a site of its own, 2.7 Å from the nearest part of the defect", "neighbours_in_r²SCAN": "3 Zn at 2.43 to 2.45 Å and 1 In at 2.72 Å", "Bader_charge_in_r²SCAN_e": -0.83, "against": "the line of Se in the perfect crystal", "shift_eV": {"r²SCAN": -0.25, "HSE06": -0.25, "PBEsol": -0.24}, "agreement_between_methods": "The three methods agree on the sign. They span 0.01 eV, or 4% of their mean size.", "parts_in_r²SCAN_eV": {"initial_state": -0.16, "screening": -0.09}, "alignment_and_images_included_in_r²SCAN_eV": 0.04, "reference_sites_in_r²SCAN": [{"neighbours": "4 Zn at 2.45 Å", "Bader_charge_e": -0.8}]}], "structure_in_r²SCAN": {"shape": "One Cl lies between the sites, with 3 Zn at 2.37 to 3.02 Å and 1 In at 2.94 Å. One In lies 0.97 Å from a 4-fold site of Zn, with 3 Se at 2.72 to 3.08 Å, 1 Zn at 2.74 Å and 1 Cl at 2.94 Å. A 4-fold site of Se is empty, 1.02 Å from the Cl and 1.96 Å from the In. Those two atoms are 2.94 Å apart.", "largest_force_eV_per_Å": 0.03, "triplet_above_the_closed_shell_at_this_structure_and_k_point_eV": 2.0, "nearest_and_most_shifted_atoms": {"columns": "atom, x, y and z (Å from the defect's middle), Bader charge (e), and initial-state shift (eV; Cl 2p, In 3d, Se 3d and Zn 2p) from its own site in the perfect crystal, or for one of the defect's own atoms from its reference", "rows": ["Cl1 0.342 1.219 0.345 -0.70 -1.23", "In2 -0.546 -1.432 -0.547 +0.72 -1.27", "Zn3 1.393 -1.414 1.392 +0.70 +0.00", "Zn4 1.801 1.964 -1.367 +0.86 +0.12", "Zn5 -1.371 1.967 1.800 +0.86 +0.12", "Se6 -2.766 -2.758 0.283 -0.83 -0.16", "Se7 0.284 -2.760 -2.767 -0.82 -0.16", "Se8 -2.430 0.103 -2.431 -0.81 -0.13", "Se9 0.216 3.180 3.150 -0.79 -0.02", "Se10 3.152 3.180 0.214 -0.79 -0.01", "Zn11 -1.287 -4.120 1.683 +0.79 +0.00", "Zn12 1.685 -4.120 -1.289 +0.79 +0.00", "Se13 0.189 3.144 -2.707 -0.79 +0.00", "Se14 -2.708 3.147 0.187 -0.79 +0.00", "Se15 2.877 0.132 2.874 -0.80 +0.02", "Zn16 1.629 4.502 1.626 +0.81 +0.02", "Se17 3.000 0.233 -2.599 -0.81 +0.14", "Se18 -2.598 0.234 2.999 -0.81 +0.14", "Zn19 4.459 -1.198 -1.214 +0.80 +0.04"]}, "references": {"Cl_Se(+1)": "One Cl lies on a 4-fold site of Se, with 4 Zn at 2.62 to 2.63 Å.", "In_Zn(+1)": "One In lies on a 4-fold site of Zn, with 4 Se at 2.59 Å."}, "primitive_cell_Å": ["2.8333 -2.8333 0.0000", "-2.8333 0.0000 -2.8333", "2.8333 2.8333 0.0000"], "supercell_matrix": [[-3, 0, 3], [-3, 0, -3], [-3, -6, -3]], "nearest_image_Å": 17}, "run_times": ["r²SCAN relaxation in VASP, with core levels and a triplet's single point, 3 runs (216 atoms): 1,630 to 2,740 s each on 16 vCPUs (AMD EPYC, Intel Xeon).", "r²SCAN relaxation of the perfect cell in VASP, with core levels (216 atoms): 1,270 s on 16 vCPUs (AMD EPYC).", "r²SCAN single point in VASP, and its Bader charges in critic2, 4 runs (216 atoms): 962 to 1,321 s each on 16 vCPUs (AMD EPYC, Intel Xeon).", "r²SCAN single points without a core hole and with each, in VASP, from a semilocal warm-up, 4 runs (216 atoms): 1,395 to 5,411 s each on 16 vCPUs (AMD EPYC, Intel Xeon).", "HSE06 single point without a core hole, in VASP, from a semilocal warm-up, 4 runs (216 atoms): 5,213 to 7,556 s each on 16 vCPUs (AMD EPYC, Intel Xeon).", "HSE06 single point with a core hole, in VASP, from a semilocal warm-up, 6 runs (216 atoms): 4,253 to 6,546 s each on 16 vCPUs (AMD EPYC, Intel Xeon).", "PBEsol single points without a core hole and with each, in VASP, from a semilocal warm-up, 4 runs (216 atoms): 709 to 1,729 s each on 16 vCPUs (AMD EPYC, Intel Xeon).", "PBEsol single point without a core hole, in VASP, from a semilocal warm-up (216 atoms): 450 s on 16 vCPUs (AMD EPYC)."]}